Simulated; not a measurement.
{"formula": "YAu4Bi", "space_group": "F-43m", "property": "plasma frequency and Fermi velocity", "method": {"name": "r²SCAN", "program": "The DFT code and BoltzTraP2 26.3.1", "known_error": "In our tests on 28 metals, its plasma frequencies missed the measured ones by 13% in the median and were mostly too high, most of all in the magnets Fe and FeSn, at 1.7 and 2.6 times the measured."}, "notes": ["BoltzTraP2 interpolated the bands from 897 irreducible k-points. The sums over the Fermi surface are at 300 K, without spin–orbit coupling. The plasma frequency is Drude's, unscreened. All electrons are taken to have one mean free path λ, which isn't calculated. Correlations that make electrons heavier are left out."], "caution": "Some of these results are doubtful; see the notes after them.", "values": {"plasma_frequency_eV": 1.37, "rms_fermi_velocity_1e5_m_per_s": 3.49, "resistivity_times_mean_free_path_1e-16_ohm_m2": 99.5}, "structure": {"cell": {"a": 7.98}, "sites": [["Y", "4a", 0, 0, 0], ["Au", "16e", 0.6253, 0.6253, 0.6253], ["Bi", "4c", 0.25, 0.25, 0.25]], "relaxed_in": "r²SCAN", "starting_structure": "a calculated one from the Alexandria database"}, "ground_state": {"method": "r²SCAN", "program": "dft", "energy_above_hull_meV_per_atom": 89, "magnetic_order": "none"}, "notes_on_the_results": {"notes": ["On their own k-mesh, these sums have 0.12 states per eV and atom at the Fermi level.", "In this method it has few carriers, whose number rests on a slight overlap of the bands, so these figures are only rough."]}, "run_times": {"this_property": ["r²SCAN single point with band energies, 3 runs (6 atoms, 7×7×7 k-mesh): from 7 s (bands at 29 k-points) to 14 s (bands at 145 k-points) on 4 vCPUs (AMD EPYC), summing to 31 s.", "r²SCAN single point with band energies, 6 runs (6 atoms, 7×7×7 k-mesh): from 7 s (bands at 364 k-points) to 23 s (bands at 897 k-points) on 16 vCPUs, summing to 85 s.", "BoltzTraP2, band interpolation and Boltzmann transport, 5 runs (6 atoms, 3 bands): from 4 s (29 irreducible k-points) to 12 s (897 irreducible k-points) on 4 vCPUs (Intel Xeon), summing to 30 s.", "Together these used 27 vCPU-minutes."]}}